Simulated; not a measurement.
{"film": "amorphous In–Ga oxide (In:Ga = 3:1)", "defect": "one added H", "series": "Added H atoms in amorphous In–Ga oxide (In:Ga = 3:1), from site to site", "method": "Plane-wave PAW DFT in our DFT code, at the one k-point (¼, ¼, ¼) and at the film's own fixed lattice. r²SCAN found the structures, with the middle of a smooth cutoff at 330 eV in the searches and then at 540 eV. HSE06, DD-PBE0 and HISS are single points at those structures, at 510 eV. DD-PBE0 has 1/ε∞ = 0.255 of exact exchange, by the film's calculated ε∞, and HISS is a double range-separated hybrid. An even number of electrons was relaxed without spin, and then tested for a lower magnetic state in r²SCAN, but in the hybrids only at saddles with a narrow gap. \"HSE06, relaxed\" is no single point, but has each structure converged again in HSE06. At each charge DFT relaxed starting structures about the site, and for a full shell that stayed there a learned potential proposed more. The lowest form at the site was taken, which needn't be the lowest in the cell. Where hops were searched, it then settled, step by step, into any lower minimum that it reaches with its electrons kept, either over less than 0.2 eV or, if that minimum is no hop away, by a way no higher than its lowest hop. Values are for the settled form unless they say otherwise. H was searched throughout one sphere, of radius 3.5 Å about an O, so its forms lie at different places. At +1 it's a hydroxyl. At −1 it was searched as H⁻ on metal, and separately as a hydroxyl beside two electrons that metals trap within 4.2 Å of the H, and a level takes the lower of those in each method unless it says otherwise. That second search mostly began by drawing two metals together as the O between them made way. It had no learned potential, hops or settling, so how fast its form arises is unknown, and charge 0 wasn't started from it. A hop moves an O or H by over 1.5 Å to another site, or changes what an H is bonded to. It keeps any trapped electrons at every minimum and saddle on its way, and in r²SCAN has a barrier back of at least 0.15 eV. Its barrier is r²SCAN's highest saddle over the start, with no zero-point energy or correction for images. Where it has several, those within 0.1 eV of that one were tested too, and some lower ones, as where its prefactor is large. Its rate adds the waiting time over any of them that lengthens the wait by a quarter or more in some method. An untested one may still be the slowest. A rate is along that one way, and counts no time in any minimum but the start. A hop's end may fall further. A single hop may be undone, so these aren't the activation energies of diffusion. Climbing-image nudged elastic bands (NEBs) ran towards the likeliest neighbouring minima. A saddle was sought at each hump, and any that converged was relaxed down both sides, until saddles, or NEBs with no hump, joined the two ends, or a few rounds had run. The lowest hops found are given, with each sort of end in turn. Rates are from harmonic transition-state theory with quantum modes and no thermal expansion, times Skodje and Truhlar's tunnelling factor for a parabolic barrier. A prefactor is one saddle's rate divided by exp(−barrier/kT), so it includes the zero-point energy, which the barrier leaves out. Every method's rate has r²SCAN's prefactor, in which any other mode within 15 cm⁻¹ of zero counts as 15. The modes are the whole cell's, at the lower cutoff. Structures and charges are r²SCAN's. In, Ga and Zn count as bonded to O within 2.65, 2.35 and 2.5 Å, and to H within 2.45, 2.2 and 2.25. A bond to O is broken or made if it passes that by 0.15 Å on both sides. Coordinates are in Å from the O, the vacant site, the H or the middle of two H.", "film's_making": "The film is modelled by 8 cubic, periodic and stoichiometric cells of 180 atoms, with no surface and no hydrogen of their own. A learned potential cooled each from a melt, at 10 K/ps from 1,900 to 700 K, at no pressure. r²SCAN relaxed the cells to zero pressure, though a cube keeps a shear stress of about 1 GPa, and aged them: it put a vacancy (neutral, and +2) or a proton at each O, or a hydride beside each metal atom, relaxed, undid that and relaxed again, and kept any form that was over 0.04 eV lower with no O–O or metal–metal bond. A wider search can still find lower ones. A sputtered or ALD film isn't made so, and its structure may differ.", "known_errors": "At 34 sites r²SCAN's search was repeated with twice the effort and another seed. Of their 50 lowest barriers, 37 stayed within 0.05 eV. The rest moved by a median of 24%, and three several-fold, mostly as the defect began in another form. At the full cutoff and with opposite finite differences, 12 hops' r²SCAN prefactors moved by 0.08 of a decade (root mean square; 20%), but the harmonic approximation itself wasn't tested. Converged again in cells eight times as large, in r²SCAN at the lower cutoff, 61 barriers moved by 0.10 eV (root mean square; 12% of their mean), and most where the defect rearranges the film widely. Nine more had saddles whose filled level lay over r²SCAN's conduction edge or within 0.3 eV of it, and at least four of those ionised. Even with their electrons kept at the defect, the nine fell by 25% on average (17% in HSE06 at those structures), and two by over 75%. At the same structures, 31 r²SCAN barriers differed in VASP by 0.05 eV (root mean square; 6%). Against the RPA at the same structures, 36 barriers of defects with H were on average 12% lower in r²SCAN, and 7 to 8% in HSE06 and DD-PBE0, while HISS's scattered by 12%. For 24 of bare vacancies, the root mean square difference was 5% in HSE06 and DD-PBE0, 10% in r²SCAN and 14% in HISS. ", "lab_check": "We found no measurement of single hops in a film, or of H⁻'s, so only H⁺'s long-range diffusion was tested. For H⁺ in crystalline In₂O₃, HSE06's diffusivity at 450 °C was 6 times the measured one, within our bar of 30 times, but its activation energy was 44% (0.21 eV) too high, which misses our bar of 25%. In amorphous InGaZnO₄, HSE06's diffusivity (a geometric mean of eight cells) was off from four measured ones by a factor of 12 (from the logarithms' root mean square), within the bar of 30, being about 12 times too low at 100 °C and 19 times too high at 400. Its activation energy was 54% (0.44 eV) over the slope through those four, which misses the bar of 25%, and the other methods' were 46 to 68% over. The search was widened after the first comparison, in which HSE06 had a factor of 14 and 61%. The four are from one study, by way of a later paper's figure, of films rich in H whose ratio we took to be 1:1:1, and don't lie on one line: deuterium's slope up to 200 °C is 0.89 eV, and H's from 300 °C is 1.29. In crystalline ZnO, where we set no bar as measured slopes disagree, HSE06's diffusivity at 300 °C was about 85 times two measured ones, which traps may lower. Models of films' anneals and transistors' drift that were built on like calculations have missed their tests against measurements.", "cell": {"atoms": "In54 Ga18 O108", "side_Å": 13.26, "film's_density_g/cm³": 6.51}, "site": "cell 7, site 99, an O that was chosen at random, apart from its cell's others", "charges": [{"charge": "+1", "start": {"hydrogen_is": "a hydroxyl", "hydrogen": [{"nearest_O_Å": 0.971, "next_O_Å": 2.57, "between_those_O_Å": 2.85, "nearest_O's_metals": "In at 2.18 Å (6 O), In at 2.20 Å (5 O), In at 2.33 Å (6 O)", "Bader_charge_e": 0.61}]}, "search": "14 relaxations at neighbouring places, 12 NEBs and 15 saddles", "hops": [{"hop": "the proton moves to another O", "saddles_on_the_way": 1, "H_moves_Å": [1.53], "film's_change": {"furthest_move": "O by 0.22 Å"}, "saddle": {"its_unstable_mode_moves_most": "H", "hydrogen": [{"nearest_O_Å": 1.256, "next_O_Å": 1.28, "between_those_O_Å": 2.53, "nearest_O's_metals": "In at 2.14 Å (5 O), In at 2.20 Å (6 O), In at 2.33 Å (5 O)", "Bader_charge_e": 0.62}], "atoms_within_3.5_Å_of_the_moving_H_xyz": "H 0.00 0.00 0.00; O 0.52 -1.00 -0.54; O -0.47 1.12 0.40; In 1.09 0.07 -2.37; Ga 0.81 2.69 0.02; O 1.77 1.84 -1.30; In -0.86 -2.48 -1.25; In -0.65 1.21 2.60; O -0.99 -0.91 -2.77; In -2.43 2.17 -0.19; In 2.57 -2.10 -0.38; O 2.38 -1.80 1.65; O 1.21 0.36 3.18", "imaginary_wavenumber_cm⁻¹": 1290}, "end": {"hydrogen_is": "a hydroxyl", "hydrogen": [{"nearest_O_Å": 0.978, "next_O_Å": 2.2, "between_those_O_Å": 3.15, "nearest_O's_metals": "Ga at 2.14 Å (5 O), In at 2.23 Å (5 O), In at 2.27 Å (6 O)", "Bader_charge_e": 0.61}]}, "end_over_the_start_eV": {"r²SCAN": 0.09, "HSE06": 0.13, "DD-PBE0": 0.13, "HISS": 0.18, "HSE06, relaxed": 0.14}, "barrier_eV": {"r²SCAN": 0.57, "HSE06": 0.64, "DD-PBE0": 0.66, "HISS": 0.82, "HSE06, relaxed": 0.65}, "barrier's_range_across_methods": {"eV": 0.25, "percent_of_their_mean": 38}, "zero-point_change_eV": -0.15, "rates": {"100 °C": {"prefactor_THz": 2300.0, "log10_of_the_rate_per_second": {"r²SCAN": 7.7, "HSE06": 6.6, "DD-PBE0": 6.5, "HISS": 4.3, "HSE06, relaxed": 6.6}, "range_in_decades": 3.4, "H's_rate_over_D's": 7.9}, "250 °C": {"prefactor_THz": 340.0, "log10_of_the_rate_per_second": {"r²SCAN": 9.0, "HSE06": 8.3, "DD-PBE0": 8.2, "HISS": 6.6, "HSE06, relaxed": 8.3}, "range_in_decades": 2.4, "H's_rate_over_D's": 3.8}, "400 °C": {"prefactor_THz": 140.0, "log10_of_the_rate_per_second": {"r²SCAN": 9.9, "HSE06": 9.3, "DD-PBE0": 9.2, "HISS": 8.0, "HSE06, relaxed": 9.3}, "range_in_decades": 1.9, "H's_rate_over_D's": 2.8}}}, {"hop": "the proton moves to another O", "saddles_on_the_way": 1, "H_moves_Å": [1.52], "film's_change": {"furthest_move": "In by 0.31 Å"}, "saddle": {"its_unstable_mode_moves_most": "H", "hydrogen": [{"nearest_O_Å": 1.226, "next_O_Å": 1.26, "between_those_O_Å": 2.39, "nearest_O's_metals": "Ga at 1.93 Å (4 O), In at 2.22 Å (6 O), In at 2.29 Å (5 O)", "Bader_charge_e": 0.61}], "atoms_within_3.5_Å_of_the_moving_H_xyz": "H 0.00 0.00 0.00; O 0.86 -0.32 0.82; O -0.47 -0.13 -1.16; In 1.51 -0.97 -1.28; Ga -0.07 -1.71 1.78; O -1.86 -1.45 1.69; In 2.03 1.17 1.97; O 1.90 0.79 -2.27; In -2.12 -1.33 -1.80; In -0.23 1.37 -2.78; O -0.10 1.64 2.65; O -1.92 2.71 -0.03; O 0.57 -3.25 0.99", "imaginary_wavenumber_cm⁻¹": 1172}, "end": {"hydrogen_is": "a hydroxyl", "hydrogen": [{"nearest_O_Å": 0.978, "next_O_Å": 2.19, "between_those_O_Å": 2.72, "nearest_O's_metals": "Ga at 2.01 Å (4 O), In at 2.26 Å (6 O), In at 2.33 Å (5 O)", "Bader_charge_e": 0.61}]}, "end_over_the_start_eV": {"r²SCAN": 0.3, "HSE06": 0.37, "DD-PBE0": 0.37, "HISS": 0.48, "HSE06, relaxed": 0.38}, "barrier_eV": {"r²SCAN": 0.64, "HSE06": 0.74, "DD-PBE0": 0.75, "HISS": 0.94, "HSE06, relaxed": 0.75}, "barrier's_range_across_methods": {"eV": 0.3, "percent_of_their_mean": 40}, "zero-point_change_eV": -0.14, "rates": {"100 °C": {"prefactor_THz": 1700.0, "log10_of_the_rate_per_second": {"r²SCAN": 6.6, "HSE06": 5.2, "DD-PBE0": 5.1, "HISS": 2.5, "HSE06, relaxed": 5.1}, "range_in_decades": 4.1, "H's_rate_over_D's": 5.6}, "250 °C": {"prefactor_THz": 360.0, "log10_of_the_rate_per_second": {"r²SCAN": 8.4, "HSE06": 7.4, "DD-PBE0": 7.3, "HISS": 5.5, "HSE06, relaxed": 7.3}, "range_in_decades": 2.9, "H's_rate_over_D's": 3.3}, "400 °C": {"prefactor_THz": 170.0, "log10_of_the_rate_per_second": {"r²SCAN": 9.4, "HSE06": 8.7, "DD-PBE0": 8.6, "HISS": 7.2, "HSE06, relaxed": 8.6}, "range_in_decades": 2.3, "H's_rate_over_D's": 2.5}}}, {"hop": "the proton moves to another O", "saddles_on_the_way": 1, "H_moves_Å": [1.78], "film's_change": {"furthest_move": "O by 0.24 Å"}, "saddle": {"its_unstable_mode_moves_most": "H", "hydrogen": [{"nearest_O_Å": 1.14, "next_O_Å": 1.4, "between_those_O_Å": 2.51, "nearest_O's_metals": "Ga at 1.87 Å (4 O), In at 2.30 Å (6 O), In at 2.34 Å (6 O)", "Bader_charge_e": 0.62}], "atoms_within_3.5_Å_of_the_moving_H_xyz": "H 0.00 0.00 0.00; O -0.31 -0.52 0.97; O 0.58 0.27 -1.25; Ga 1.45 -1.01 1.39; In -0.84 -0.74 -2.38; O 2.66 0.19 0.72; O -2.53 -0.37 -1.16; In -1.94 -2.04 0.26; O -0.52 -2.58 -1.22; In 2.62 -0.22 -1.35; O 1.87 -2.60 0.56; In -1.52 -0.09 2.87; O -2.21 1.86 1.69; O 1.32 2.40 2.16", "imaginary_wavenumber_cm⁻¹": 724}, "end": {"hydrogen_is": "a hydroxyl", "hydrogen": [{"nearest_O_Å": 0.972, "next_O_Å": 2.66, "between_those_O_Å": 3.33, "nearest_O's_metals": "Ga at 1.91 Å (4 O), In at 2.26 Å (6 O), In at 2.43 Å (6 O)", "Bader_charge_e": 0.61}]}, "end_over_the_start_eV": {"r²SCAN": 0.44, "HSE06": 0.47, "DD-PBE0": 0.48, "HISS": 0.54, "HSE06, relaxed": 0.49}, "barrier_eV": {"r²SCAN": 0.89, "HSE06": 0.93, "DD-PBE0": 0.94, "HISS": 1.07, "HSE06, relaxed": 0.92}, "barrier's_range_across_methods": {"eV": 0.17, "percent_of_their_mean": 18}, "zero-point_change_eV": -0.11, "rates": {"100 °C": {"prefactor_THz": 370.0, "log10_of_the_rate_per_second": {"r²SCAN": 2.5, "HSE06": 2.0, "DD-PBE0": 1.8, "HISS": 0.1, "HSE06, relaxed": 2.1}, "range_in_decades": 2.3, "H's_rate_over_D's": 3.7}, "250 °C": {"prefactor_THz": 120.0, "log10_of_the_rate_per_second": {"r²SCAN": 5.5, "HSE06": 5.1, "DD-PBE0": 5.0, "HISS": 3.8, "HSE06, relaxed": 5.2}, "range_in_decades": 1.7, "H's_rate_over_D's": 2.6}, "400 °C": {"prefactor_THz": 66.0, "log10_of_the_rate_per_second": {"r²SCAN": 7.1, "HSE06": 6.8, "DD-PBE0": 6.8, "HISS": 5.8, "HSE06, relaxed": 6.9}, "range_in_decades": 1.3, "H's_rate_over_D's": 2.2}}}]}, {"charge": "−1", "start": {"hydrogen_is": "H on metal", "hydrogen": [{"nearest_O_Å": 2.459, "its_metals": "In at 1.87 Å (4 O), In at 2.03 Å (5 O)", "Bader_charge_e": -0.46}]}, "search": "22 relaxations at neighbouring places, 16 NEBs and 18 saddles", "ionising": "It can give electrons to the conduction band, as it becomes a hydroxyl. In r²SCAN the lowest such way found has its top 1.21 eV over the start. That is only an upper bound, and has no rate, since the band lies well over its true edge at this k-point.", "hops": [{"hop": "H moves among the metals", "saddles_on_the_way": 2, "H_moves_Å": [2.43], "film's_change": {"furthest_move": "O by 1.83 Å", "move_over_0.5_Å": "3 O and 2 In", "bonds_broken": "5 In–O", "bonds_made": "3 In–O and 2 Ga–O"}, "saddle": {"its_unstable_mode_moves_most": "H", "hydrogen": [{"nearest_O_Å": 2.336, "its_metals": "In at 1.84 Å (5 O)", "Bader_charge_e": -0.44}], "atoms_within_3.5_Å_of_the_moving_H_xyz": "H 0.00 0.00 0.00; In 0.00 -0.36 1.80; O -0.51 1.03 -2.03; In -1.74 1.73 -0.08; O -1.97 0.45 1.56; O 1.25 1.30 2.09; O 2.64 0.04 -0.91; O -0.26 -2.60 1.14; O 0.64 -1.85 -2.08; In 1.56 1.60 -1.93; In -0.69 -2.77 -0.90; Ga 2.34 -1.68 -1.41; O -2.62 -1.79 -0.67; O 1.86 -1.32 2.34", "imaginary_wavenumber_cm⁻¹": 162}, "end": {"hydrogen_is": "H on metal", "hydrogen": [{"nearest_O_Å": 2.384, "its_metals": "In at 1.87 Å (5 O), In at 2.31 Å (4 O), In at 2.35 Å (6 O)", "Bader_charge_e": -0.46}]}, "end_over_the_start_eV": {"r²SCAN": 0.49, "HSE06": 0.22, "DD-PBE0": 0.22, "HISS": -0.03, "HSE06, relaxed": 0.19}, "barrier_eV": {"r²SCAN": 0.67, "HSE06": 0.51, "DD-PBE0": 0.51, "HISS": 0.38, "HSE06, relaxed": 0.5}, "barrier's_range_across_methods": {"eV": 0.3, "percent_of_their_mean": 58}, "zero-point_change_eV": 0.02, "rates": {"100 °C": {"prefactor_THz": 0.25, "log10_of_the_rate_per_second": {"r²SCAN": 2.3, "HSE06": 4.5, "DD-PBE0": 4.5, "HISS": 6.3, "HSE06, relaxed": 4.6}, "range_in_decades": 4.0, "H's_rate_over_D's": 1.3}, "250 °C": {"prefactor_THz": 0.27, "log10_of_the_rate_per_second": {"r²SCAN": 4.9, "HSE06": 6.5, "DD-PBE0": 6.5, "HISS": 7.8, "HSE06, relaxed": 6.6}, "range_in_decades": 2.9, "H's_rate_over_D's": 1.2}, "400 °C": {"prefactor_THz": 0.27, "log10_of_the_rate_per_second": {"r²SCAN": 6.4, "HSE06": 7.6, "DD-PBE0": 7.6, "HISS": 8.6, "HSE06, relaxed": 7.7}, "range_in_decades": 2.2, "H's_rate_over_D's": 1.2}}}, {"hop": "H moves among the metals", "saddles_on_the_way": 2, "H_moves_Å": [3.67], "film's_change": {"furthest_move": "O by 0.76 Å", "move_over_0.5_Å": "3 O and 1 In", "bonds_broken": "2 In–O and 1 Ga–O", "bonds_made": "1 In–O and 2 Ga–O"}, "saddle": {"its_unstable_mode_moves_most": "H", "hydrogen": [{"nearest_O_Å": 2.103, "its_metals": "Ga at 1.55 Å (3 O), In at 2.33 Å (6 O), In at 2.38 Å (4 O)", "Bader_charge_e": -0.43}], "atoms_within_3.5_Å_of_the_moving_H_xyz": "H 0.00 0.00 0.00; Ga -0.22 -1.12 1.04; O 2.06 0.12 -0.42; O -0.88 0.54 -1.99; In -1.88 1.36 -0.23; O -2.07 -0.69 0.91; In 1.05 -0.47 -2.09; O -0.19 2.51 0.22; In 1.77 1.92 0.61; O 0.63 -0.49 2.58; O 0.16 -2.83 0.50; O -0.10 -2.09 -2.45; In -2.04 -1.19 -2.38", "imaginary_wavenumber_cm⁻¹": 88}, "end": {"hydrogen_is": "H on metal", "hydrogen": [{"nearest_O_Å": 2.318, "its_metals": "Ga at 1.60 Å (3 O), In at 2.27 Å (4 O)", "Bader_charge_e": -0.44}]}, "end_over_the_start_eV": {"r²SCAN": 0.27, "HSE06": 0.03, "DD-PBE0": 0.02, "HISS": -0.24, "HSE06, relaxed": 0.04}, "barrier_eV": {"r²SCAN": 1.21, "HSE06": 1.01, "DD-PBE0": 1.01, "HISS": 0.81, "HSE06, relaxed": 1.0}, "barrier's_range_across_methods": {"eV": 0.4, "percent_of_their_mean": 40}, "zero-point_change_eV": 0.08, "rates": {"100 °C": {"prefactor_THz": 0.23, "log10_of_the_rate_per_second": {"r²SCAN": -5.0, "HSE06": -2.3, "DD-PBE0": -2.3, "HISS": 0.4, "HSE06, relaxed": -2.2}, "range_in_decades": 5.4, "H's_rate_over_D's": 0.8}, "250 °C": {"prefactor_THz": 0.4, "log10_of_the_rate_per_second": {"r²SCAN": -0.1, "HSE06": 1.9, "DD-PBE0": 1.9, "HISS": 3.8, "HSE06, relaxed": 1.9}, "range_in_decades": 3.9, "H's_rate_over_D's": 0.9}, "400 °C": {"prefactor_THz": 0.52, "log10_of_the_rate_per_second": {"r²SCAN": 2.6, "HSE06": 4.1, "DD-PBE0": 4.1, "HISS": 5.6, "HSE06, relaxed": 4.2}, "range_in_decades": 3.0, "H's_rate_over_D's": 0.9}}}]}], "note_on_the_runs": "A run of rough relaxations has up to four, with the time of all and the steps of the longest.", "run_times": ["rough r²SCAN relaxations of a search, in our DFT code, 10 runs (181 atoms): 104 to 510 s each on 8 vCPUs (AMD EPYC).", "rough r²SCAN bands, with their saddles and descents, in our DFT code, 28 runs (181 atoms): 160 to 1,746 s each on 8 vCPUs (AMD EPYC, Intel Xeon).", "r²SCAN saddle search and single point, in our DFT code, 6 runs (181 atoms): 241 to 499 s each on 8 vCPUs (AMD EPYC, Intel Xeon).", "single points in HSE06, DD-PBE0, HISS, with the search for lower states, in our DFT code, 4 runs (181 atoms): 811 to 2,329 s each on 16 vCPUs (AMD EPYC, Intel Xeon).", "HSE06 saddle search and single point, in our DFT code, 5 runs (181 atoms): 682 to 3,093 s each on 16 vCPUs (AMD EPYC, Intel Xeon).", "r²SCAN relaxation and single point, in our DFT code, 5 runs (181 atoms): 179 to 709 s each on 8 vCPUs (AMD EPYC, Intel Xeon).", "single points in HSE06, DD-PBE0, HISS, with the search for lower states, in our DFT code, 6 runs (181 atoms): 42 to 120 s each on one H100.", "HSE06 relaxation and single point, in our DFT code, 3 runs (181 atoms): 23 to 35 s each on one H100.", "the whole cell's rough r²SCAN force constants, by finite differences, in our DFT code, 7 runs (181 atoms): 15,168 to 27,527 s each on 4 vCPUs (AMD EPYC, Intel Xeon).", "HSE06 relaxation and single point, in our DFT code, 2 runs (181 atoms): 485 to 511 s each on 16 vCPUs (AMD EPYC).", "the whole cell's rough r²SCAN force constants, by finite differences, in our DFT code (181 atoms): 227 s on one H100.", "single points in r²SCAN, HSE06, DD-PBE0, HISS, with the search for lower states, in our DFT code, 2 runs (181 atoms): 51 to 86 s each on one H100."]}